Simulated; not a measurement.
{"formula": "Bi4Ir6O19", "space_group": "I23", "property": "Mössbauer parameters", "of": {"nucleus": "193Ir"}, "method": {"name": "r²SCAN", "program": "dft", "known_error": "These runs use the DFT code's usual PAW data, as the ground state did."}, "notes": ["The hyperfine field rests on the calculated magnetic order, leaves out its orbital and dipolar parts, which can be as large, and isn't given as a value. It has hardly been tested at this nucleus, and may be several times off.", "Spin–orbit coupling is left out, which can move the gradients at and beside Bi and Ir. In our tests it moved some heavy elements' by next to nothing, and Bi's in Bi₂Se₃ by over half.", "The gradients are those of the magnetic state, whose order, uneven filling of the orbitals or slight distortion can give a site a gradient or an asymmetry that the structure's symmetry forbids.", "The gradient at Ir depends on how its open d shell is filled, which spin–orbit coupling, left out here, can change. In our tests on four salts of Fe with nearly degenerate d orbitals, the splittings were mostly 1.6 to 3 times too large.", "A range runs over a site's atoms, which the magnetic state makes differ.", "The remaining notes are on the crystal's structure and ground state.", "Without a U, r²SCAN can turn an insulating oxide or halide with moments into a metal.", "The magnetic orders were compared without spin–orbit coupling, which is strong on Ir, and can change which is lowest.", "r²SCAN can give a metal moments that are too large, or that the real one lacks, and can choose the wrong order."], "values": {"sites": {"Ir": {"isomer_shift_mm_per_s": {"from": -0.55, "to": -0.47}, "quadrupole_splitting_mm_per_s": {"from": 3.41, "to": 3.77}, "Vzz_1e21_V_per_m2": {"from": 20.7, "to": 23.9}, "asymmetry": {"from": 0.38, "to": 0.65}, "Vzz_axis": "at 39° to its shortest bond (to O)", "contact_hyperfine_field_T": null}}}, "structure": {"cell": {"a": 8.994}, "sites": [["Bi", "8c", 0.1531, 0.1531, 0.1531], ["Ir", "12e", 0.1488, 0.5, 0], ["O", "2a", 0, 0, 0], ["O", "12d", 0.3256, 0, 0], ["O", "24f", 0.0116, 0.2834, 0.6662]], "relaxed_in": "r²SCAN", "starting_structure": "a calculated one from the Alexandria database"}, "ground_state": {"method": "r²SCAN", "program": "dft", "energy_above_hull_meV_per_atom": 99, "magnetic_order": "ferrimagnetic", "kind_of_order_is_decided_in_this_method": false}, "notes_on_the_results": {"notes": ["The parameters are for atoms at rest. Velocities are for the γ ray of 73 keV. The splitting has the sign of eQVzz, for the ground level's tabulated quadrupole moment Q of +751 mb (Stone, IAEA, INDC(NDS)-0833, 2021).", "At Ir the calculation gives a contact hyperfine field of −38.1 to +34.1 T, counted as positive along the crystal's net spin moment.", "By Löwdin's projections in the DFT code, Ir's d orbitals hold 6.94 electrons, and dxy + dx²−y² − (dxz + dyz)/2 − dz² is +0.40, with z along the axis of Vzz. These counts move charge from anions to cations, so they compare only between sites with like neighbours, and to about 0.03 electron. A positive imbalance makes Vzz more positive, but uneven p orbitals, which aren't counted, often outweigh it.", "The isomer shift is against Ir metal, from the density at the nucleus by a straight line that is fitted to the measured shifts of 7 sites. So few sites make the known error itself unsure, and five of them are complex ions, which we calculated in salts of our own choice.", "The remaining notes are on the crystal's structure and ground state.", "Spin–orbit coupling takes the ground state's density of states at the Fermi level from 0.21 to 0.29 per eV per atom."]}, "run_times": {"this_property": ["r²SCAN single point with electric field gradients (29 atoms, 256 k-points, spin-polarised): 3.5 min on 16 vCPUs (Intel Xeon).", "r²SCAN single point with electric field gradients on a coarser k-mesh as a check (29 atoms, 192 k-points, spin-polarised): 2.1 min on 16 vCPUs (Intel Xeon).", "r²SCAN single point (29 atoms, 256 k-points, spin-polarised): 1.7 min on 16 vCPUs (AMD EPYC).", "Together these used 1.9 vCPU-hours."]}}